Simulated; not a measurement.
{"material": "Pm-3m HfRu(100) on P2₁/c MoO₂(100)", "family": "joints between two conductors", "design": {"substrate": "MoO2", "film": "HfRu", "fit": 1}, "method": "One abrupt interface between two stoichiometric slabs in vacuum, at 0 K, with the film strained to the substrate. Indices are on the axes of each space group's standard setting. Each crystal was relaxed beforehand in r²SCAN+rVV10 in VASP. The learned potential PET-MAD ranked its faces and endings, and with D3 chose the arrangement, and but for magnetic metals and some other magnets set the film's thinning and inner displacements and each slab's far face, which DFT holds as they are. r²SCAN+rVV10 in our DFT code (PAW, 480 eV, dipole correction) relaxed up to 6 Å on each side of the interface, and the same atoms of each slab alone, for up to three pairs of endings. The values are those of the pair with the highest work of separation less the cost of its two cuts, which is the potential's less what the bare slabs gain in DFT.", "check_against_measurements": {"summary": "The works were compared with published values for 30 pairs. The 6 pairs of solid elements, whose values rest on estimated surface energies, were 0.27 J/m² off (root mean square), but the 24 of a metal on a carbide, nitride or boride, mostly measured as liquid drops and then raised by 28% (the median by which the solid metals' calculated surface energies exceed their liquids' measured surface tensions), were 1.3 J/m² too high on average, and their differences hardly beat predicting none (1.15 against 1.26 J/m²). The work functions of 41 faces, nearly all of elements, were 0.31 eV off, and 0.11 eV too low on average. Works between other compounds, and the distance, are unchecked. About a fifth of the library was added after this comparison: most of its magnets, ordered alloys and semimetals, every crystal of over 24 atoms, and those with Pr, Nd or a noble gas.", "properties": {"work of separation": {"bar": "missed, with an error in a change of 1.18 J/m², against a bar of 0.45 and 1.44 for predicting no change", "least_change_taken_as_resolved": "1.45 J/m²"}, "contact potential": {"bar": "missed, with an error in a change of 0.41 eV, against a bar of 0.30 and 0.82 for predicting no change", "least_change_taken_as_resolved": "0.45 eV"}}}, "warnings": ["MoO₂ is taken to have no magnetic order, and so has no spin here, whether or not r²SCAN would give it a moment.", "Nothing tests how far the two crystals would react in time, or whether this interface could be grown. Other faces, endings or oxygen contents can give very different values."], "substrate": {"formula": "MoO2", "space_group": "P2_1/c", "lattice_lengths_A": [5.534, 4.865, 5.636], "face": "(100)", "cells_in_the_ending": 1, "outer_planes_before_relaxing": "O₂, Mo₂ at 0.8 Å, O₂ at 1.3 Å, O₂ at 2.4 Å", "on_the_relaxed_bare_face": "each element's outermost atom lies at a depth of 0.0 Å for O and 0.8 Å for Mo", "bare_work_function_eV": 4.31}, "film": {"formula": "HfRu", "space_group": "Pm-3m", "lattice_lengths_A": [3.219, 3.219, 3.219], "face": "(100)", "cells_in_the_ending": 1, "outer_planes_before_relaxing": "Hf, Ru at 1.6 Å", "on_the_relaxed_bare_face": "each element's outermost atom lies at a depth of 0.0 Å for Hf and 1.5 Å for Ru", "note": "The lattice lengths are the unstrained crystal's, and the bare levels the strained film's.", "bare_work_function_eV": 4.33}, "fit": "8 cells of HfRu(100) on 3 of MoO₂(100), with [012] along [011], in 82.3 Å² and 172 atoms; the film is strained by +4.3% and −4.9% in the plane and −0.2% along its normal", "values": {"work_of_separation_J_per_m2": 3.33, "shortest_distance_across_A": 1.99, "contact_potential_eV": 0.02}, "standard_errors": {}, "definitions": {"work_of_separation_J_per_m2": "The energy to part the interface into two relaxed slabs, with the film still strained.", "shortest_distance_across_A": "The shortest distance between an atom of the substrate and one of the film.", "contact_potential_eV": "The film's work function less the substrate's, on the bare faces that join."}, "search": ["the learned potential PET-MAD, with D3's dispersion, relaxed 32 placings of 2 pairs of endings, and has a work of separation of 3.53 J/m² for this one", "MoO₂ ends, before relaxing and in one cell of its face, in O₂, Mo₂ at 0.8 Å, O₂ at 1.3 Å, O₂ at 2.4 Å", "HfRu ends, before relaxing and in one cell of its face, in Hf, Ru at 1.6 Å"], "other_endings": ["in the same DFT with HfRu ending in Ru, Hf at 1.6 Å, which ranks 1.44 J/m² behind: contact potential −0.33 eV and work of separation 2.13 J/m², with a bare work function of 3.98 eV for HfRu and Ru–O nearest across (its joined cell's furthest atom, of O, moved 0.31 Å)"], "bonding": "shortest distance across 1.99 Å (Hf–O, the film's atom first); contacts within 1.17 times their covalent radii and 0.7 Å of both atoms' shortest: Hf–O 14.6 per nm² at 1.99–2.53 Å, Hf–Mo 3.6 per nm² at 2.76–2.91 Å", "structure": {"cell_A": [[4.865, 5.636, 0.0], [-9.73, 5.636, 0.0], [0.0, 0.0, 40.32]], "symbols": "O O Mo Mo O O O O Mo Mo O O O O Mo Mo O O O O Mo Mo O O O O Mo Mo O O O O Mo Mo O O O O Mo Mo O O O O Mo Mo O O O O Mo Mo O O O O Mo Mo O O O O Mo Mo O O O O Mo Mo O O O O Mo Mo O O O O Mo Mo O O O O Mo Mo O O O O Mo Mo O O O O Mo Mo O O O O Mo Mo O O Ru Hf Ru Hf Ru Hf Ru Hf Ru Hf Ru Hf Ru Hf Ru Hf Ru Hf Ru Hf Ru Hf Ru Hf Ru Hf Ru Hf Ru Hf Ru Hf Ru Hf Ru Hf Ru Hf Ru Hf Ru Hf Ru Hf Ru Hf Ru Hf Ru Hf Ru Hf Ru Hf Ru Hf Ru Hf Ru Hf Ru Hf Ru Hf", "substrate_atoms": 108, "positions_from_the_learned_potential_A": [[-3.76, 7.87, 7.13], [-8.4, 5.05, 7.13], [-4.7, 6.29, 7.87], [-2.59, 9.1, 7.87], [-1.34, 7.58, 8.34], [-5.96, 4.76, 8.34], [-3.51, 9.52, 9.48], [-3.79, 6.71, 9.49], [-4.94, 5.14, 10.04], [-2.36, 7.96, 10.05], [-5.84, 3.47, 10.8], [-1.46, 6.29, 10.8], [-8.77, 5.1, 11.84], [-3.39, 7.92, 11.84], [-4.83, 9.05, 12.63], [-2.47, 6.23, 12.63], [-6.23, 4.67, 13.19], [-1.07, 7.49, 13.19], [-3.5, 6.67, 14.27], [-3.8, 9.49, 14.27], [-0.04, 7.93, 14.83], [-7.26, 5.11, 14.83], [-0.96, 6.22, 15.62], [-1.47, 9.05, 15.61], [-3.88, 7.87, 16.63], [-8.25, 5.06, 16.64], [-4.85, 6.2, 17.39], [-2.44, 8.99, 17.42], [-1.35, 7.44, 17.99], [-5.96, 4.63, 17.96], [-3.43, 9.41, 19.11], [-3.79, 6.61, 19.0], [-4.9, 5.09, 19.6], [-2.44, 7.79, 19.66], [-5.92, 3.48, 20.35], [-1.6, 5.97, 20.58], [1.11, 2.23, 7.13], [1.33, 5.05, 7.13], [0.16, 0.65, 7.87], [2.28, 3.47, 7.87], [-6.21, 7.58, 8.34], [3.77, 4.76, 8.34], [1.36, 3.89, 9.48], [-8.66, 6.71, 9.49], [-4.94, 10.78, 10.04], [-7.22, 7.96, 10.05], [-5.84, 9.11, 10.8], [-6.32, 6.29, 10.8], [0.96, 5.1, 11.84], [1.47, 2.28, 11.84], [0.04, 3.41, 12.63], [-7.34, 6.23, 12.63], [3.5, 4.67, 13.19], [-5.93, 7.49, 13.19], [-8.36, 6.67, 14.27], [1.07, 3.85, 14.27], [-4.9, 7.93, 14.83], [2.47, 5.11, 14.83], [-5.84, 6.25, 15.6], [-6.33, 9.07, 15.67], [0.99, 2.31, 16.68], [1.48, 5.09, 16.68], [0.11, 0.65, 17.39], [2.44, 3.48, 17.44], [-6.17, 7.53, 17.96], [3.81, 4.74, 18.05], [1.42, 3.82, 19.43], [-8.5, 6.66, 19.1], [-4.7, 10.73, 19.54], [-7.13, 7.97, 19.64], [-5.58, 9.1, 20.56], [-6.1, 6.47, 20.61], [-3.76, 2.23, 7.13], [-3.54, 5.05, 7.13], [0.16, 6.29, 7.87], [-2.59, 3.47, 7.87], [-1.34, 1.95, 8.34], [-1.09, 4.76, 8.34], [-3.51, 3.89, 9.48], [1.08, 6.71, 9.49], [-0.07, 5.14, 10.04], [-2.36, 2.32, 10.05], [-0.97, 3.47, 10.8], [3.41, 6.29, 10.8], [-3.91, 5.1, 11.84], [-3.39, 2.28, 11.84], [-4.83, 3.41, 12.63], [2.39, 6.23, 12.63], [-1.37, 4.67, 13.19], [-1.07, 1.85, 13.19], [1.37, 6.67, 14.27], [-3.8, 3.85, 14.27], [-0.04, 2.29, 14.83], [-2.39, 5.11, 14.83], [-0.95, 0.61, 15.64], [-1.49, 3.41, 15.61], [0.94, 7.84, 16.64], [-3.44, 5.03, 16.61], [-0.01, 6.18, 17.4], [-2.51, 3.38, 17.37], [-1.33, 1.86, 18.01], [-1.16, 4.64, 17.92], [-3.53, 3.77, 19.11], [0.92, 6.56, 19.24], [-0.12, 4.93, 19.61], [-2.53, 2.13, 19.53], [-0.95, 3.22, 20.57], [3.41, 6.23, 20.57], [-3.58, 9.86, 33.19], [-4.49, 7.75, 31.88], [-3.57, 9.87, 30.17], [-4.49, 7.76, 28.63], [-3.58, 9.86, 26.97], [-4.51, 7.74, 25.33], [-3.66, 9.84, 23.73], [-4.7, 7.65, 21.94], [0.07, 1.41, 33.19], [4.03, 4.93, 31.88], [0.08, 1.41, 30.17], [4.03, 4.94, 28.63], [0.07, 1.41, 26.99], [4.01, 4.92, 25.38], [0.07, 1.43, 23.79], [3.88, 4.88, 22.12], [-6.62, 8.45, 33.19], [-7.53, 6.34, 31.88], [-6.61, 8.46, 30.17], [-7.53, 6.35, 28.63], [-6.62, 8.45, 26.97], [-7.54, 6.33, 25.38], [-6.67, 8.4, 23.74], [-7.61, 6.35, 22.13], [-4.18, 2.82, 33.19], [-0.23, 6.34, 31.88], [-4.18, 2.82, 30.17], [-0.23, 6.35, 28.63], [-4.18, 2.83, 26.97], [-0.21, 6.36, 25.38], [-4.11, 2.84, 23.74], [-0.11, 6.41, 22.1], [-1.14, 4.23, 33.19], [-2.05, 2.12, 31.88], [-1.14, 4.23, 30.17], [-2.05, 2.12, 28.63], [-1.14, 4.23, 26.99], [-2.05, 2.12, 25.41], [-1.1, 4.28, 23.79], [-1.88, 2.1, 22.18], [1.9, 5.64, 33.19], [0.99, 3.52, 31.88], [1.9, 5.64, 30.17], [0.99, 3.53, 28.63], [1.9, 5.64, 26.98], [0.99, 3.52, 25.38], [1.88, 5.6, 23.76], [0.82, 3.51, 21.96], [-5.4, 5.64, 33.19], [-1.44, 9.16, 31.88], [-5.4, 5.64, 30.17], [-1.44, 9.16, 28.63], [-5.39, 5.64, 26.98], [-1.45, 9.17, 25.41], [-5.37, 5.62, 23.76], [-1.45, 9.19, 22.28], [-2.36, 7.05, 33.19], [-3.27, 4.93, 31.88], [-2.36, 7.05, 30.17], [-3.27, 4.94, 28.63], [-2.36, 7.05, 26.97], [-3.26, 4.94, 25.36], [-2.36, 7.05, 23.75], [-2.94, 5.06, 22.03]], "relaxed_positions_A": [[-3.76, 7.87, 7.13], [-8.4, 5.05, 7.13], [-4.7, 6.29, 7.87], [-2.59, 9.1, 7.87], [-1.34, 7.58, 8.34], [-5.96, 4.76, 8.34], [-3.51, 9.52, 9.48], [-3.79, 6.71, 9.49], [-4.94, 5.14, 10.04], [-2.36, 7.96, 10.05], [-5.84, 3.47, 10.8], [-1.46, 6.29, 10.8], [-8.77, 5.1, 11.84], [-3.39, 7.92, 11.84], [-4.83, 9.05, 12.63], [-2.47, 6.23, 12.63], [-6.23, 4.67, 13.19], [-1.07, 7.49, 13.19], [-3.5, 6.67, 14.27], [-3.8, 9.49, 14.27], [-0.04, 7.93, 14.83], [-7.26, 5.11, 14.83], [-0.96, 6.23, 15.6], [-1.46, 9.06, 15.6], [-3.88, 7.89, 16.62], [-8.25, 5.07, 16.65], [-4.84, 6.22, 17.4], [-2.45, 9.03, 17.41], [-1.37, 7.45, 17.99], [-5.96, 4.67, 17.96], [-3.45, 9.46, 19.09], [-3.75, 6.62, 18.99], [-4.83, 5.1, 19.6], [-2.4, 7.86, 19.62], [-5.9, 3.49, 20.36], [-1.44, 6.18, 20.54], [1.11, 2.23, 7.13], [1.33, 5.05, 7.13], [0.16, 0.65, 7.87], [2.28, 3.47, 7.87], [-6.21, 7.58, 8.34], [3.77, 4.76, 8.34], [1.36, 3.89, 9.48], [-8.66, 6.71, 9.49], [-4.94, 10.78, 10.04], [-7.22, 7.96, 10.05], [-5.84, 9.11, 10.8], [-6.32, 6.29, 10.8], [0.96, 5.1, 11.84], [1.47, 2.28, 11.84], [0.04, 3.41, 12.63], [-7.34, 6.23, 12.63], [3.5, 4.67, 13.19], [-5.93, 7.49, 13.19], [-8.36, 6.67, 14.27], [1.07, 3.85, 14.27], [-4.9, 7.93, 14.83], [2.47, 5.11, 14.83], [-5.84, 6.26, 15.6], [-6.33, 9.07, 15.66], [0.99, 2.32, 16.67], [1.47, 5.09, 16.67], [0.11, 0.64, 17.38], [2.44, 3.5, 17.44], [-6.14, 7.55, 17.99], [3.81, 4.75, 18.03], [1.39, 3.84, 19.61], [-8.51, 6.71, 19.05], [-4.71, 10.78, 19.56], [-7.16, 7.97, 19.62], [-5.63, 9.18, 20.55], [-6.11, 6.47, 20.59], [-3.76, 2.23, 7.13], [-3.54, 5.05, 7.13], [0.16, 6.29, 7.87], [-2.59, 3.47, 7.87], [-1.34, 1.95, 8.34], [-1.09, 4.76, 8.34], [-3.51, 3.89, 9.48], [1.08, 6.71, 9.49], [-0.07, 5.14, 10.04], [-2.36, 2.32, 10.05], [-0.97, 3.47, 10.8], [3.41, 6.29, 10.8], [-3.91, 5.1, 11.84], [-3.39, 2.28, 11.84], [-4.83, 3.41, 12.63], [2.39, 6.23, 12.63], [-1.37, 4.67, 13.19], [-1.07, 1.85, 13.19], [1.37, 6.67, 14.27], [-3.8, 3.85, 14.27], [-0.04, 2.29, 14.83], [-2.39, 5.11, 14.83], [-0.95, 0.62, 15.61], [-1.48, 3.42, 15.6], [0.93, 7.85, 16.66], [-3.44, 5.04, 16.62], [-0.02, 6.19, 17.4], [-2.51, 3.38, 17.35], [-1.34, 1.84, 17.98], [-1.19, 4.66, 17.96], [-3.56, 3.78, 19.04], [0.99, 6.58, 19.14], [-0.1, 4.99, 19.56], [-2.49, 2.18, 19.51], [-1.13, 3.42, 20.56], [3.51, 6.33, 20.54], [-3.46, 10.02, 33.18], [-4.37, 7.91, 31.87], [-3.45, 10.02, 30.16], [-4.37, 7.91, 28.62], [-3.47, 10.01, 26.96], [-4.38, 7.9, 25.31], [-3.52, 9.99, 23.74], [-4.8, 7.66, 21.91], [0.19, 1.56, 33.18], [4.15, 5.09, 31.87], [0.19, 1.57, 30.16], [4.15, 5.09, 28.62], [0.19, 1.56, 26.98], [4.12, 5.06, 25.38], [0.17, 1.56, 23.78], [4.04, 5.0, 22.15], [-6.5, 8.61, 33.18], [-7.41, 6.5, 31.87], [-6.5, 8.61, 30.16], [-7.41, 6.5, 28.62], [-6.5, 8.6, 26.97], [-7.43, 6.48, 25.36], [-6.58, 8.52, 23.74], [-7.69, 6.42, 22.07], [-4.06, 2.97, 33.18], [-0.11, 6.5, 31.87], [-4.06, 2.98, 30.16], [-0.11, 6.5, 28.62], [-4.05, 2.99, 26.97], [-0.09, 6.53, 25.35], [-3.97, 3.02, 23.76], [0.09, 6.64, 22.01], [-1.02, 4.38, 33.18], [-1.93, 2.27, 31.87], [-1.02, 4.38, 30.16], [-1.93, 2.27, 28.62], [-1.01, 4.4, 26.98], [-1.92, 2.27, 25.4], [-0.97, 4.44, 23.78], [-1.8, 2.22, 22.18], [2.02, 5.79, 33.18], [1.11, 3.68, 31.87], [2.02, 5.79, 30.16], [1.11, 3.68, 28.62], [2.02, 5.8, 26.97], [1.1, 3.68, 25.36], [1.98, 5.76, 23.74], [0.96, 3.69, 21.94], [-5.28, 5.79, 33.18], [-1.33, 9.32, 31.87], [-5.28, 5.79, 30.16], [-1.33, 9.32, 28.62], [-5.27, 5.8, 26.98], [-1.32, 9.33, 25.42], [-5.24, 5.79, 23.8], [-1.23, 9.4, 22.32], [-2.24, 7.2, 33.18], [-3.15, 5.09, 31.87], [-2.24, 7.2, 30.16], [-3.15, 5.09, 28.62], [-2.23, 7.21, 26.96], [-3.12, 5.11, 25.35], [-2.23, 7.25, 23.7], [-2.73, 5.26, 22.01]], "largest_force_eV_per_A": 0.094}, "run_times": ["structure search with the learned potential PET-MAD and D3 (172 atoms): 347 s on 16 vCPUs (AMD EPYC).", "r²SCAN+rVV10 relaxation of a slab in our DFT code, 5 runs (64 to 172 atoms): 148 to 1,583 s each on 16 vCPUs (Intel Xeon).", "r²SCAN+rVV10 single point of a slab in our DFT code, 2 runs (172 atoms): 222 to 297 s each on 60 vCPUs (Intel Xeon).", "r²SCAN+rVV10 single point of a slab in our DFT code, 3 runs (64 to 108 atoms): 140 to 231 s each on 16 vCPUs (Intel Xeon)."]}